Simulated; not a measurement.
{"formula": "Gd2Si2O7", "space_group": "P2_1/c", "property": "electric field gradients and quadrupole couplings", "method": {"name": "r²SCAN", "program": "dft", "known_error": "In our tests on 74 crystals, none a known magnet or with a U, 83 quadrupole couplings lay typically 10% from the measured ones, but small ones can be far off, and in four salts with nearly degenerate d orbitals Fe's Mössbauer splittings were mostly 1.6 to 3 times too large."}, "notes": ["The gradients are for atoms at rest. Vzz is the tensor's principal value of largest size. A coupling is the size of eQVzz/h, for the isotope's tabulated quadrupole moment Q (Stone, IAEA, INDC(NDS)-0833, 2021). A site's number counts its element's sites in the structure's order.", "Spin–orbit coupling is left out, which can move the gradients at and beside Gd. In our tests it moved some heavy elements' by next to nothing, and Bi's in Bi₂Se₃ by over half.", "The gradient at Gd1 and Gd2 is less sure than the known error says: in our tests on three metals, Gd's was 0.4 to 1.6 times the measured one.", "The gradients are those of the magnetic state, whose order, uneven filling of the orbitals or slight distortion can give a site a gradient or an asymmetry that the structure's symmetry forbids. Where it makes a site's atoms differ, the largest is given. An NQR line leaves out the hyperfine field of that order, which would split it.", "The remaining notes are on the crystal's structure and ground state.", "The measured crystal that matches it was made under high pressure, and may be only metastable at normal pressure.", "A real form can lie above another if it is made at high pressure or temperature. DFT can also misrank two forms, as r²SCAN puts rutile above anatase, and hcp Co above bcc.", "The gap in r²SCAN is typically 20 to 30% too narrow, by our tests.", "r²SCAN can choose the wrong magnetic order, or give one to a crystal that really has none."], "caution": "Some of these results are doubtful; see the notes after them.", "values": {"sites": {"Gd1": {"Vzz_1e21_V_per_m2": -16.2, "asymmetry": 0.6, "isotope": "155Gd", "quadrupole_coupling_size_MHz": 497, "highest_NQR_line_MHz": 263}, "Gd2": {"Vzz_1e21_V_per_m2": -15.4, "asymmetry": 0.9, "isotope": "155Gd", "quadrupole_coupling_size_MHz": 472, "highest_NQR_line_MHz": 266}, "Si1": {"Vzz_1e21_V_per_m2": 2.44, "asymmetry": 0.99}, "Si2": {"Vzz_1e21_V_per_m2": -2.4, "asymmetry": 0.85}, "O1": {"Vzz_1e21_V_per_m2": 3.28, "asymmetry": 0.46, "Vzz_axis": "towards a neighbouring Si", "isotope": "17O", "quadrupole_coupling_size_MHz": 2.03, "highest_NQR_line_MHz": 0.586}, "O2": {"Vzz_1e21_V_per_m2": 5.15, "asymmetry": 0.93, "Vzz_axis": "towards a neighbouring Si", "isotope": "17O", "quadrupole_coupling_size_MHz": 3.19, "highest_NQR_line_MHz": 0.853}, "O3": {"Vzz_1e21_V_per_m2": 3.74, "asymmetry": 0.29, "Vzz_axis": "towards a neighbouring Si", "isotope": "17O", "quadrupole_coupling_size_MHz": 2.31, "highest_NQR_line_MHz": 0.683}, "O4": {"Vzz_1e21_V_per_m2": 4.05, "asymmetry": 0.6, "Vzz_axis": "towards a neighbouring Si", "isotope": "17O", "quadrupole_coupling_size_MHz": 2.51, "highest_NQR_line_MHz": 0.709}, "O5": {"Vzz_1e21_V_per_m2": -4.26, "asymmetry": 0.88, "Vzz_axis": "at 88° to its shortest bond (to Si)", "isotope": "17O", "quadrupole_coupling_size_MHz": 2.64, "highest_NQR_line_MHz": 0.711}, "O6": {"Vzz_1e21_V_per_m2": 4.62, "asymmetry": 0.62, "Vzz_axis": "towards a neighbouring Si", "isotope": "17O", "quadrupole_coupling_size_MHz": 2.86, "highest_NQR_line_MHz": 0.806}, "O7": {"Vzz_1e21_V_per_m2": 6.68, "asymmetry": 0.89, "Vzz_axis": "at 26° to its shortest bond (to Si)", "isotope": "17O", "quadrupole_coupling_size_MHz": 4.13, "highest_NQR_line_MHz": 1.11}}}, "structure": {"cell": {"a": 6.561, "b": 6.658, "c": 12.551, "beta": 107.79}, "sites": [["Gd", "4e", 0.0284, 0.1084, 0.3624], ["Gd", "4e", 0.3483, 0.1783, 0.1545], ["Si", "4e", 0.2098, 0.5766, 0.3894], ["Si", "4e", 0.3967, 0.674, 0.085], ["O", "4e", 0.0033, 0.7217, 0.3328], ["O", "4e", 0.1619, 0.108, 0.9601], ["O", "4e", 0.2241, 0.0113, 0.5487], ["O", "4e", 0.2901, 0.6685, 0.6505], ["O", "4e", 0.2972, 0.5092, 0.2873], ["O", "4e", 0.3742, 0.0901, 0.341], ["O", "4e", 0.4074, 0.7167, 0.4683]], "relaxed_in": "r²SCAN", "starting_structure": "a measured one from the Crystallography Open Database"}, "ground_state": {"method": "r²SCAN", "program": "dft", "energy_above_hull_meV_per_atom": 12, "magnetic_order": "ferrimagnetic", "kind_of_order_is_decided_in_this_method": false}, "notes_on_the_results": {"notes": ["By Löwdin's projections, O2's p orbital along the axis of Vzz holds 1.62 electrons, and the two across it 1.74 each on average; O6's p orbital along the axis of Vzz holds 1.63 electrons, and the two across it 1.74 each on average; O7's p orbital along the axis of Vzz holds 1.60 electrons, and the two across it 1.78 each on average. These counts move charge from anions to cations, so they compare only between sites with like neighbours, and to about 0.03 electron. In our tests an imbalance of under 0.2 electron followed the gradient poorly.", "Where the asymmetry is near 1, Vzz's sign and axis say little.", "The remaining notes are on the crystal's structure and ground state.", "The crystal lies 12 meV per atom above another structure of this formula, a measured one (COD 8103805) in space group P-1.", "The magnetic order is undecided, since the lowest states are too close to rank with confidence. Its opposed Gd moments are equal, as in an antiferromagnet, and it counts as ferrimagnetic only because no symmetry relates their sites."]}, "run_times": {"this_property": ["r²SCAN single point with electric field gradients (44 atoms, 72 k-points, spin-polarised): 98 s on 16 vCPUs (AMD EPYC).", "r²SCAN single point (44 atoms, 72 k-points, spin-polarised): 1.9 min on 16 vCPUs (AMD EPYC).", "Together these used 57 vCPU-minutes."]}}